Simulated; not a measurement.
{"formula": "TiMoC2", "space_group": "R-3m", "property": "surface energy and work function", "of": {"face": "(0 0 0 1)", "termination": "half a plane of Ti, with C at 1.24 Å beneath it as cut"}, "method": {"name": "r²SCAN on a slab", "program": "dft", "known_error": "In our r²SCAN tests, work functions were 0.2 eV too low on average and up to 0.7 (37 faces of 16 crystals), and five elements' mean surface energies within 21% of measurement; compounds' are untested."}, "notes": ["The surface stress is rough: in our test on one face of a metal, it went from 0.8 to 1.9 N/m with the mesh and the thickness.", "The cut leaves half of one plane on each side, and a face that ends in a whole plane can have very different values.", "The cut breaks 37.2 Ti–C (2.16 Å), 37.2 Ti–Mo (3.08 Å) and 24.8 Ti–Ti (3.05 Å) bonds per nm², for the two new faces together.", "The slab is bare and stoichiometric. A learned potential (PET-OMat) chose its cut and starting positions, from which r²SCAN relaxed it. A reconstruction may have been missed, and no other thickness was tried."], "structure": {"cell": {"a": 3.052, "c": 15.125}, "sites": [["Ti", "3a", 0, 0, 0], ["Mo", "3b", 0, 0, 0.5], ["C", "6c", 0, 0, 0.2511]], "relaxed_in": "r²SCAN", "starting_structure": "a calculated one from the Materials Project", "slab": {"atoms": 24, "thickness_A": 15.1, "surface_cell": {"a": 3.05, "b": 5.29, "gamma": 90.0}}}, "values": {"surface_energy_J_per_m2": 3.55, "work_function_eV": 2.87, "tensile_surface_stress_averaged_over_directions_N_per_m": 0.4, "outer_atoms_move_out_from_slab_middle_A": {"Ti": -0.3}}, "ground_state": {"method": "r²SCAN", "program": "dft", "energy_above_hull_meV_per_atom": 109, "magnetic_order": "none"}, "notes_on_the_results": {"notes": ["The remaining notes are on the crystal's structure and ground state.", "The crystal lies 109 meV per atom above another structure of this formula, one from our own calculations in space group P6_3/mmc."]}, "run_times": {"this_property": ["The learned potential PET-OMat, first guess at the structure, which DFT may not use (4 atoms): 8 s on 4 vCPUs (Intel Xeon).", "The learned potential PET-OMat, screening and relaxations of candidate slabs, 3 runs (at most 112 atoms): from 25 s (1 face) to 75 s (12 faces) on 16 vCPUs (AMD EPYC), summing to 2.5 min.", "r²SCAN relaxation in a fixed cell (28 atoms, 72 k-points, cell with vacuum, 6 steps): 4 s on one H100 GPU.", "r²SCAN single point (28 atoms, 162 k-points, cell with vacuum): 3 s on one H100 GPU.", "r²SCAN single point (4 atoms, 4,860 k-points): 29 s on 4 vCPUs (Intel Xeon 6975P-C).", "r²SCAN relaxation in a fixed cell, 4 runs (cell with vacuum): from 24 s (24 atoms, 84 k-points, 5 steps) to 2.6 min (24 atoms, 84 k-points, 6 steps) on 16 vCPUs, summing to 6.3 min.", "r²SCAN single point, 6 runs: from 16 s (24 atoms, 198 k-points, cell with vacuum) to 2.3 min (48 atoms, 99 k-points, cell with vacuum) on 16 vCPUs, summing to 5.5 min.", "r²SCAN single point (4 atoms, 4,950 k-points): 42 s on 4 vCPUs (Intel Xeon).", "Together these used 3.9 vCPU-hours and 7 s of an H100.", "These runs were for 5 cuts of its faces together."]}}